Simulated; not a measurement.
{"formula": "K5Cr2S6", "space_group": "Cc", "property": "orbital make-up of the electronic states", "method": {"name": "r²SCAN+rVV10, with Löwdin's projections of the states", "program": "our DFT code", "known_error": "In our tests on 61 crystals, our DFT code and VASP agreed within 0.05 eV on a centre and 1 point on a share nine times in ten, but another choice of orbitals often changes a share by 10 to 60% of itself, and typically moves a centre by 0.1 eV, or by 0.3 for an early metal's d and 0.7 for a metal's p."}, "notes": ["Our DFT code projects the states on free atoms' orbitals, made orthogonal by Löwdin's method, and our own script averages over energy, so counts and shares are approximate.", "A shell's centre is the mean energy of the middle 80% of its filled states, over all its element's atoms, and its marks are the means around their 10% and 90% points. Its count includes its share of the bonds, so a formally empty shell has one too.", "Energies are from the valence-band top, and states are counted down to −17 eV. A shell may have gaps between its marks, so its centre is a mean and needn't be a level. Weight in a distant band can pull a mark far out, and the centre too.", "The shares of the highest filled and the lowest empty state are means over any states that are degenerate with them. Those within 0.3 eV can differ, since a flatter band nearby can outweigh that state.", "The rest of the states lies in shells that aren't named, such as most elements' outer s, or in no orbital, as between the atoms. Most metals' empty p shells aren't projected on, so their neighbours' counts and shares take in part of that weight.", "The remaining notes are on the crystal's structure and ground state.", "Without a U, the gap in r²SCAN+rVV10 of a compound with moments on an open d shell can be several times too narrow.", "r²SCAN+rVV10 can choose the wrong magnetic order, or give one to a crystal that really has none."], "values": {"filled_shells": {"K 3p": {"electrons_per_atom": 6.0, "centre_eV": -14.17, "lower_mark_eV": -14.4, "upper_mark_eV": -13.9}, "Cr 3d": {"electrons_per_atom": 4.8, "centre_eV": -2.86, "lower_mark_eV": -5.5, "upper_mark_eV": -0.6}, "S 3p": {"electrons_per_atom": 4.9, "centre_eV": -2.88, "lower_mark_eV": -4.2, "upper_mark_eV": -1.4}}, "shares_within_0.3_eV_of_the_valence_band_top_percent": {"Cr 3d": 52, "S 3p": 40, "the rest": 8}, "shares_within_0.3_eV_of_the_conduction_band_bottom_percent": {"Cr 3d": 59, "S 3p": 32, "the rest": 9}, "shares_of_the_highest_filled_state_percent": {"Cr 3d": 51, "S 3p": 42, "the rest": 7}, "shares_of_the_lowest_empty_state_percent": {"Cr 3d": 62, "S 3p": 30, "the rest": 9}}, "structure": {"cell": {"a": 12.16, "b": 7.667, "c": 16.495, "beta": 101.29}, "sites": [["K", "4a", 0, 0.0979, 0], ["K", "4a", 0.1086, 0.2644, 0.7202], ["K", "4a", 0.1571, 0.3671, 0.4701], ["K", "4a", 0.2116, 0.2601, 0.2169], ["K", "4a", 0.3221, 0.0986, 0.9492], ["Cr", "4a", 0.3898, 0.1361, 0.6548], ["Cr", "4a", 0.4355, 0.3653, 0.7951], ["S", "4a", 0.015, 0.4578, 0.0826], ["S", "4a", 0.0981, 0.0368, 0.3481], ["S", "4a", 0.2224, 0.0472, 0.5917], ["S", "4a", 0.308, 0.4601, 0.8592], ["S", "4a", 0.3868, 0.4318, 0.6613], ["S", "4a", 0.4439, 0.0775, 0.7953]], "relaxed_in": "r²SCAN+rVV10", "starting_structure": "a calculated one from the Alexandria database"}, "ground_state": {"method": "r²SCAN+rVV10", "program": "our DFT code", "energy_above_hull_meV_per_atom": 70, "magnetic_order": "antiferromagnetic"}, "notes_on_the_results": {"notes": ["The highest energy at which K 3p holds most of the states is −13.99 eV, and the next band begins 0.40 eV above that.", "The remaining notes are on the crystal's structure and ground state.", "The crystal's relaxation began in space group C2/c with 26 atoms in the primitive cell, and didn't keep that symmetry.", "Against the structure on which the magnetic orders were first compared, the lowest one's relaxation shifts atoms by up to 0.10 Å."]}, "run_times": {"this_property": ["Our DFT code, r²SCAN+rVV10 single point with density of states (26 atoms, 75 k-points, 324-point k-mesh for the density of states, spin-polarised): 21 min on 16 vCPUs (Intel Xeon)."]}}